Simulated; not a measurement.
{"formula": "CaSnO3", "space_group": "Cmcm", "property": "lattice thermal conductivity", "of": {"temperature_K": 300}, "method": {"name": "the phonons' Boltzmann equation with three-phonon, four-phonon and isotope scattering, and wave-like tunnelling between branches, on forces from r²SCAN", "program": "The DFT code, phono3py 4.13 and FourPhonon 1.3, with our own scripts for the force constants", "known_error": "In our test of r²SCAN near 300 K on 44 crystals that are bonded in three dimensions, it lay typically 13% above single crystals' measured values and 50% above polycrystals', and one in ten was off by a factor of 2."}, "notes": ["The conductivity is a mean over directions, for the perfect lattice as it is at 0 K, whether or not that survives to this temperature.", "The force constants were fitted to the forces in 128 randomly displaced supercells, with Born charges found by perturbation theory with r²SCAN.", "The strongest bonds set the cubic forces' share, which says little of a loosely held atom.", "The carriers' medians are weighted by the heat that each mode carries, and that of the free path needn't be the product of the other two. These medians follow whichever modes still carry the heat, so more scattering can raise them.", "The carriers' speed along a direction is only its part that way, and the figures that name no direction are of the mean.", "Branches are counted from the lowest at each wavevector.", "The phonons' mesh has 1,050 wavevectors, and a listed mode's share of the heat is that of all its equivalent wavevectors together. The modes nearest Γ also stand for the longer waves that the mesh misses, so their shares, and those of the lowest frequencies, depend on the mesh.", "Tunnelling between branches is in the conductivity, and is left out of the shares of the heat and of the medians.", "The crystal is taken as perfectly ordered, and any mixing of its elements on one kind of site, as in a solid solution, would usually lower the conductivity, and greatly if their masses differ widely.", "An element's sites are numbered in the order in which the structure lists them.", "Wavevectors q are in the reciprocal axes of the conventional cell.", "The values leave out spin–orbit coupling.", "The remaining notes are on the crystal's structure and ground state.", "The gap in r²SCAN is typically 20 to 30% too narrow, by our tests."], "values": {"conductivity_W_per_m_K": 13, "conductivity_by_axis_W_per_m_K": {"a": 19, "b": 7.5, "c": 12}, "isotopically_pure_conductivity_W_per_m_K": 13, "conductivity_in_100_nm_grains_W_per_m_K": 8.9, "conductivity_by_axis_within_one_100_nm_grain_W_per_m_K": {"a": 14, "b": 4.7, "c": 8.2}, "frequency_below_which_heat_is_carried_in_100_nm_grains_cm-1": {"50%": 127, "90%": 303}, "percent_of_heat_by_the_lowest_three_branches_in_100_nm_grains": 47, "lattice_thermal_diffusivity_mm2_per_s": 4.8, "isochoric_heat_capacity_MJ_per_m3_K": 2.67, "heat_carriers": {"median_free_path_nm": 25, "median_speed_km_per_s": 3.5, "median_lifetime_ps": 6.1, "percent_of_heat_capacity_that_carries_half_the_heat": 2.2}, "heat_carriers_along_the_best_direction": {"median_speed_km_per_s": 3.5, "median_lifetime_ps": 5.4, "percent_of_heat_capacity_that_carries_half_the_heat": 1.7}, "heat_carriers_along_the_worst_direction": {"median_speed_km_per_s": 2.5, "median_lifetime_ps": 11, "percent_of_heat_capacity_that_carries_half_the_heat": 0.45}, "frequency_below_which_heat_is_carried_cm-1": {"50%": 101, "90%": 262}, "percent_of_heat_by_frequency_cm-1": {"0 to 50": 17, "50 to 100": 32, "100 to 150": 21, "150 to 200": 13, "200 to 250": 5, "250 to 300": 4, "300 to 350": 2, "350 to 400": 1, "over 400": 4}, "percent_of_heat_by_branch": {"1": 15, "2": 21, "3": 23, "4": 8, "5": 7, "6": 3, "7 to 30": 22}, "modes_that_carry_the_most_heat": [{"branch": 3, "at": "q = (1/15, 0, 0)", "equivalent_wavevectors": 2, "frequency_cm-1": 57, "speed_km_per_s": 7.8, "lifetime_ps": 45, "percent_of_heat": 3.0}, {"branch": 2, "at": "q = (0, 1/5, 1/7)", "equivalent_wavevectors": 4, "frequency_cm-1": 33, "speed_km_per_s": 3.5, "lifetime_ps": 120, "percent_of_heat": 2.4}, {"branch": 3, "at": "q = (1/15, 0, 1/7)", "equivalent_wavevectors": 4, "frequency_cm-1": 63, "speed_km_per_s": 6.8, "lifetime_ps": 27, "percent_of_heat": 2.2}, {"branch": 3, "at": "q = (0, 1/5, 0)", "equivalent_wavevectors": 2, "frequency_cm-1": 41, "speed_km_per_s": 6.3, "lifetime_ps": 54, "percent_of_heat": 2.0}, {"branch": 2, "at": "q = (1/15, 0, 1/7)", "equivalent_wavevectors": 4, "frequency_cm-1": 46, "speed_km_per_s": 5.1, "lifetime_ps": 40, "percent_of_heat": 1.8}, {"branch": 3, "at": "q = (0, 0, 1/7)", "equivalent_wavevectors": 2, "frequency_cm-1": 46, "speed_km_per_s": 7.2, "lifetime_ps": 37, "percent_of_heat": 1.8}, {"branch": 2, "at": "q = (1/15, 1/5, 0)", "equivalent_wavevectors": 4, "frequency_cm-1": 41, "speed_km_per_s": 4.3, "lifetime_ps": 54, "percent_of_heat": 1.7}, {"branch": 3, "at": "q = (1/15, 1/5, 0)", "equivalent_wavevectors": 4, "frequency_cm-1": 65, "speed_km_per_s": 6.9, "lifetime_ps": 16, "percent_of_heat": 1.3}], "heat_capacity_weighted_anharmonic_linewidth_percent_of_frequency": 1.5, "cubic_forces_at_classical_thermal_displacements_percent_of_harmonic": 15, "four_phonon_percent_of_heat_carrying_phonons_scattering": 6, "tunnelling_percent_of_conductivity": 3}, "measured": ["Measured on CaSnO3 (Pnma): thermal conductivity 3.27 W/(m K) (ceramic, 318.7 K, sample density 5.08 g/cm3, water absorption 0.57%, longitudinal heat flow).", "Measured on CaSnO3 (Pnma): thermal conductivity 0.0327 W/(cm K) (318.7 K, specimen density 5.08 g/cm3, 0.57% water absorption).", "Measured on CaSnO3 (Pnma): thermal conductivity 0.03 W/(cm K) (ceramic, 337.4 K, sample density 5.08 g/cm3, water absorption 0.57%, longitudinal heat flow).", "Measured on CaSnO3 (Pnma): thermal conductivity 0.0333 W/(cm K) (ceramic, 338.6 K, sample density 5.08 g/cm3, water absorption 0.57%, longitudinal heat flow).", "Measured on CaSnO3 (Pnma): thermal conductivity 0.0327 W/(cm K) (ceramic, 318.7 K, sample density 5.08 g/cm3, water absorption 0.57%, longitudinal heat flow).", "Measured on CaSnO3 (Pnma): thermal conductivity 0.0302 W/(cm K) (ceramic, 317.9 K, sample density 5.08 g/cm3, water absorption 0.57%, longitudinal heat flow)."], "structure": {"cell": {"a": 3.124, "b": 10.351, "c": 7.534}, "sites": [["Ca", "4c", 0, 0.2571, 0.25], ["Sn", "4a", 0, 0, 0], ["O", "4c", 0, 0.9218, 0.25], ["O", "8f", 0, 0.3699, 0.5558]], "relaxed_in": "r²SCAN", "starting_structure": "a calculated one from the Open Quantum Materials Database"}, "ground_state": {"method": "r²SCAN", "program": "dft", "energy_above_hull_meV_per_atom": 33, "magnetic_order": "none"}, "notes_on_the_results": {"notes": ["The conductivity would be 6% higher without four-phonon scattering, and 1% lower in the relaxation-time approximation.", "Our own correction for the longest sound waves, which phono3py's mesh samples poorly, gives 9% of the conductivity.", "The grains' walls are taken to scatter every phonon. The conductivity in grains includes 0.35 W/(m K) of tunnelling, which was calculated again with the walls' scattering added to the modes' widths. The values by axis within one grain include tunnelling.", "By the fitted force constants, the lowest optical mode at Γ is 90 cm⁻¹, moving the atoms mostly along a, with 87% of its kinetic energy on Sn and 13% on O (13% on O2); and the lowest mode of the waves that double the cell, at q = (0, 0, 1/2), is 62 cm⁻¹, moving the atoms mostly along a, with 68% of its kinetic energy on Sn, 19% on O (14% on O2) and 13% on Ca. A mode can be low because its atoms are heavy, so these shares needn't show which atom is held most loosely.", "A separate calculation of its harmonic spectrum, by frozen waves, found no imaginary mode at its own wavevectors.", "The remaining notes are on the crystal's structure and ground state.", "The crystal lies 33 meV per atom above another structure of this formula, a measured one (COD 9015404) in space group Pnma."]}, "run_times": {"this_property": ["Drawing of randomly displaced supercells: 2 s on 4 vCPUs (AMD EPYC).", "r²SCAN single point, 128 runs: from 8 s (30 atoms, 2×2×2 k-mesh) to 28 s (40 atoms, 12 k-points) on 4 vCPUs (AMD EPYC), summing to 36 min.", "r²SCAN single point, 4 runs (50 atoms, 12 k-points): 9 to 12 s each on 16 vCPUs (AMD EPYC), summing to 41 s.", "r²SCAN DFPT permittivity and Born charges with their ground state (10 atoms, 96 k-points, further k-points of its own for the field's response): 13 s on 16 vCPUs (AMD EPYC).", "phono3py and FourPhonon, phonon Boltzmann transport with three-phonon scattering and randomly sampled four-phonon processes, after a fit of force constants to given forces (10 atoms, 1,050 three-phonon q-points): 3.9 min on 16 vCPUs (AMD EPYC).", "Together these used 3.7 vCPU-hours."]}}